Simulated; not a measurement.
{"formula": "ZnTe", "space_group": "F-43m", "property": "the elastic constants, and the bulk, shear and Young's moduli", "method": {"name": "small strains, starting from the crystal as relaxed in OFR2", "program": "VASP 6.6.1", "run_in": "OFR2", "as_run": ["VASP strained the relaxed crystal, in OFR2."], "in_general": "The cell is strained slightly along each independent direction, its atoms are relaxed, and the elastic constants are read from the stresses, in the ground state's own method and magnetic order. The moduli are Hill's means for a dense polycrystal at 0 K. They say how a perfect crystal gives at first, and nothing of when it yields or breaks. Our DFT code, VASP or ABINIT gives the forces and stresses, and our own scripts fit the constants to them. Outside our DFT code they also relax the atoms, and they correct VASP's stress for its cutoff."}, "notes": ["VASP strained the relaxed crystal, in OFR2."], "structure": {"cell": {"a": 6.058}, "sites": [["Zn", "4a", 0, 0, 0], ["Te", "4c", 0.25, 0.25, 0.25]], "relaxed_in": "OFR2", "starting_structure": "a measured one from the Crystallography Open Database"}, "values": {"bulk_modulus_in_GPa": 49, "shear_modulus_in_GPa": 25, "Young's_modulus_in_GPa": 63}, "notes_on_the_results": {"notes": ["Elastic constants in GPa (atoms relaxed under strains of about 1%): C₁₁ = 70.0, C₁₂ = 38.2, C₄₄ = 33.1.", "A polycrystal, by Hill's mean: bulk modulus 48.8 GPa, shear modulus 24.6 GPa, Young's modulus 63.3 GPa, Poisson's ratio 0.28."]}, "run_times": {"this_calculation": ["The learned potential PET-OMat, finite-difference Hessian to precondition DFT's relaxation, 2 runs (2 atoms): 8 to 10 s each on 4 vCPUs (AMD EPYC).", "VASP, OFR2 relaxation in a fixed cell for the elastic constants, 2 runs (2 atoms, 7×7×7 k-mesh, 3 steps): 72 to 75 s each on 4 vCPUs (Intel Xeon).", "Together these used 11 vCPU-minutes."]}}